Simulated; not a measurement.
{"formula": "YNiP2", "space_group": "I-4m2", "property": "plasma frequency and Fermi velocity", "method": {"name": "r²SCAN", "program": "The DFT code and BoltzTraP2 26.3.1", "known_error": "In our tests on 28 metals, its plasma frequencies missed the measured ones by 13% in the median and were mostly too high, most of all in the magnets Fe and FeSn, at 1.7 and 2.6 times the measured."}, "notes": ["BoltzTraP2 interpolated the bands from 278 irreducible k-points. The sums over the Fermi surface are at 300 K, without spin–orbit coupling. The plasma frequency is Drude's, unscreened. All electrons are taken to have one mean free path λ, which isn't calculated. Correlations that make electrons heavier are left out."], "values": {"plasma_frequency_eV": 4.49, "rms_fermi_velocity_1e5_m_per_s": 6.38, "resistivity_times_mean_free_path_1e-16_ohm_m2": 16.0, "lowest_plasma_frequency_eV": 4.44, "highest_plasma_frequency_eV": 4.59, "resistivity_times_mean_free_path_along_best_axis_1e-16_ohm_m2": 13.9, "resistivity_times_mean_free_path_along_worst_axis_1e-16_ohm_m2": 17.3}, "structure": {"cell": {"a": 3.81, "c": 9.13}, "sites": [["Y", "2a", 0, 0, 0], ["Ni", "2c", 0, 0.5, 0.25], ["P", "4e", 0, 0, 0.3745]], "relaxed_in": "r²SCAN", "starting_structure": "a calculated one from the Alexandria database"}, "ground_state": {"method": "r²SCAN", "program": "dft", "energy_above_hull_meV_per_atom": 34, "magnetic_order": "none"}, "notes_on_the_results": {"notes": ["The plasma frequency is 4.44 eV in the ab plane and 4.59 along c, with a root mean square of 4.49. On their own k-mesh, these sums have 0.31 states per eV and atom at the Fermi level.", "The resistivity times λ is 17.3 × 10⁻¹⁶ Ω m² in the ab plane and 13.9 along c, with a harmonic mean of 16.0."]}, "run_times": {"this_property": ["r²SCAN single point with band energies, 3 runs (4 atoms, 600 k-points): from 11 s (bands at 108 k-points) to 21 s (bands at 278 k-points) on 4 vCPUs (AMD EPYC), summing to 50 s.", "BoltzTraP2, band interpolation and Boltzmann transport, 2 runs (4 atoms, 4 bands): 8 s (108 irreducible k-points) and 9 s (278 irreducible k-points) on 4 vCPUs (AMD EPYC).", "Together these used 4.5 vCPU-minutes."]}}